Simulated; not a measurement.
{"formula": "Sc3InSe", "space_group": "P2_1/m", "property": "magnetic ground state among collinear orders", "method": {"name": "r²SCAN", "program": "dft", "known_error": "On metals with no moment on V to Ni or in an f shell in our tests, it told rightly whether a magnet has a net moment or is an antiferromagnet in 4 of 7, gave moments to 7 of 18 that have no magnetic order, and made weak magnets' moments several times too large. Its competing phases and elements may have used one too. Put on one zero, their energies agreed within 0.13 meV per atom in nine of ten, but about one magnetic run in fifty ended in another state."}, "notes": ["The moments are spins alone, and a site's is that within a sphere whose radius is about 0.4 of its atom's shortest bond.", "A label such as Sc1 counts that element's sites, in the structure's order."], "caution": "Some of these results are doubtful; see the notes after them.", "values": {"magnetic_order": "antiferromagnetic", "kind_of_order_is_decided_in_this_method": false, "net_moment_μB_per_formula_unit": 0.0, "site_moments_μB": {"Sc1": [0.15, -0.15], "Sc2": [0.24, -0.24], "Sc3": [0.19, -0.19]}, "list_of_orders": [{"order": "the ground state's order (spins opposed in all of the Sc1–Sc3 pairs at 3.20 Å, all of the Sc1–Sc2 pairs at 3.35 Å, none of the Sc2–Sc2 pairs at 3.64 Å, all of the Sc1–Sc2 pairs at 5.08 Å, all at 5.26 Å, none of the Sc2–Sc3 pairs at 5.30 Å and all of the Sc1–Sc1 pairs at 5.59 Å)", "energy_meV_per_magnetic_atom": -3.8}, {"order": "spins opposed in all of the Sc1–Sc2 pairs at 3.35 Å, none of the Sc2–Sc2 pairs at 3.64 Å, all of the Sc1–Sc2 pairs at 5.08 Å, all at 5.26 Å and none of the Sc1–Sc1 pairs at 5.59 Å (0.3 μB on only 1/3 of the Sc)", "energy_meV_per_magnetic_atom": -3.4}, {"order": "spins opposed in all of the Sc2–Sc2 pairs at 3.64 Å and all of the Sc2–Sc3 pairs at 5.30 Å", "energy_meV_per_magnetic_atom": -0.1}, {"order": "parallel spins", "energy_meV_per_magnetic_atom": 0}]}, "structure": {"cell": {"a": 6.541, "b": 4.045, "c": 8.526, "beta": 100.5}, "sites": [["Sc", "2e", 0.0309, 0.25, 0.1987], ["Sc", "2e", 0.5395, 0.25, 0.1811], ["Sc", "2e", 0.6614, 0.25, 0.5825], ["In", "2e", 0.1631, 0.25, 0.6127], ["Se", "2e", 0.7394, 0.25, 0.9206]], "relaxed_in": "r²SCAN", "starting_structure": "a calculated one from the Alexandria database"}, "ground_state": {"method": "r²SCAN", "program": "dft", "energy_above_hull_meV_per_atom": 107}, "notes_on_the_results": {"notes": ["By their coarse meshes of k-points, the list's energies can be several meV off.", "The magnetic order is undecided, since the lowest states are too close to rank with confidence. One of them has a net moment of 1.1 μB per formula unit, and the values are for another. Spins are parallel out to 3.07 Å, and opposed in all of the Sc1–Sc3 pairs at 3.20 Å and in none of the Sc2–Sc3 pairs at 3.29 Å. The pairs that Se bridges at over 140° are Sc–Se–Sc at 5.26 Å (141°), all opposed; and Sc–Se–Sc at 5.31 Å (142°) and 5.37 Å (147°), all parallel. DFT often gives a metal weak moments that the real one lacks, so this one's may not be real.", "This is the lowest state found from 42 collinear starts. The list's distances and energies, per Sc, are from rougher runs with fewer k-points, on the structure relaxed from parallel spins. With the two compared states relaxed and with the full k-points, this state lies 3.3 meV per Sc below parallel spins. The list leaves out further states, from +0.9 up."]}}